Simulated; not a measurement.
{"formula": "Mn(SO2)2(AsF6)2", "space_group": "Fdd2", "property": "electronic permittivity and Born charges", "method": {"name": "HSE06 perturbation theory, with the ions held, on the structure from r²SCAN+U (U = 1.7 eV on Mn), in its magnetic order", "program": "dft", "known_error": "In our tests of HSE06 on 15 magnetic insulators, beside four in which it gave no value or didn't finish, the electronic permittivity was typically 6% from the measured one, and no crystal's mean error was much over 10%, except in two compounds of Eu, whose values were 20 and 51% too high."}, "notes": ["The indices and the reflectance, at normal incidence, hold well below the gap and above the vibrations, and the polarisability is by Clausius and Mossotti's relation. A single permittivity is a mean over directions, and the single index and the reflectance follow from the mean electronic permittivity. The principal indices are listed lowest first, and the birefringence is their spread.", "Tensors have x along a and y in the plane of a and b, and a Born tensor is that of the atom at its site's listed position, with a row for each direction of the field. An element's sites are numbered in the structure's order.", "The structure's stability wasn't tested in HSE06.", "The remaining notes are on the crystal's structure and ground state.", "In our tests on five chlorides and bromides, the gap in r²SCAN with a U was up to 1.5 eV too narrow. We have tested no fluoride, whose gap may be several eV too narrow.", "r²SCAN+U can choose the wrong magnetic order, or give one to a crystal that really has none."], "values": {"electronic_permittivity": 2.07, "refractive_index": 1.44, "principal_refractive_indices": [1.417, 1.442, 1.452], "birefringence": 0.035, "reflectance_below_the_gap": 0.032, "electronic_polarisability_Å3_per_formula_unit": 19.3, "electronic_permittivity_tensor": [[2.08, 0, 0], [0, 2.11, 0], [0, 0, 2.01]], "born_charges_e": [{"site": "Mn", "mean": 2.56, "tensor": [[2.69, -0.15, 0], [-0.1, 2.69, 0], [0, 0, 2.31]]}, {"site": "As", "mean": 4.02, "tensor": [[3.9, -0.01, 0.23], [0, 4.2, 0.12], [0.29, -0.1, 3.95]]}, {"site": "S", "mean": 1.77, "tensor": [[1.84, 0.83, -0.06], [0.78, 1.92, 0.13], [-0.19, 0.05, 1.55]]}, {"site": "O1", "mean": -0.65, "tensor": [[-0.54, -0.36, -0.32], [-0.24, -0.68, -0.48], [0.04, -0.11, -0.73]]}, {"site": "O2", "mean": -1.07, "tensor": [[-1.31, 0.73, -0.61], [0.88, -1.13, 0.5], [-0.27, 0.1, -0.79]]}, {"site": "F1", "mean": -0.81, "tensor": [[-0.93, 0.08, 0.24], [0.06, -0.69, -0.04], [0.21, 0.02, -0.82]]}, {"site": "F2", "mean": -0.79, "tensor": [[-0.8, -0.02, -0.25], [-0.01, -0.62, -0.04], [-0.27, -0.04, -0.94]]}, {"site": "F3", "mean": -0.81, "tensor": [[-0.97, -0.1, -0.25], [-0.1, -0.64, -0.09], [-0.25, -0.07, -0.82]]}, {"site": "F4", "mean": -1.02, "tensor": [[-0.74, -0.3, 0.03], [-0.28, -1.73, 0.16], [0, 0.11, -0.6]]}, {"site": "F5", "mean": -1.03, "tensor": [[-1.11, 0.15, 0.62], [0.17, -0.68, -0.21], [0.62, -0.16, -1.31]]}, {"site": "F6", "mean": -0.87, "tensor": [[-0.68, 0.05, -0.01], [-0.02, -1.3, 0.12], [-0.01, 0.2, -0.65]]}]}, "structure": {"cell": {"a": 15.06, "b": 18.086, "c": 9.063}, "sites": [["Mn", "8a", 0, 0, 0.0061], ["As", "16b", 0.0893, 0.1927, 0.946], ["S", "16b", 0.0943, 0.1536, 0.4628], ["O", "16b", 0.0649, 0.1054, 0.3477], ["O", "16b", 0.0871, 0.4571, 0.6728], ["F", "16b", 0.0033, 0.2031, 0.0699], ["F", "16b", 0.0168, 0.1834, 0.802], ["F", "16b", 0.0708, 0.4278, 0.0846], ["F", "16b", 0.0838, 0.0951, 0.9812], ["F", "16b", 0.0854, 0.4486, 0.3491], ["F", "16b", 0.0964, 0.2873, 0.9234]], "relaxed_in": "r²SCAN+U (U = 1.7 eV on Mn)", "starting_structure": "a measured one from the Crystallography Open Database"}, "ground_state": {"method": "r²SCAN+U", "program": "dft", "energy_above_hull_meV_per_atom": 27, "magnetic_order": "antiferromagnetic"}, "run_times": {"this_property": ["HSE06 single point (42 atoms, 4 k-points, spin-polarised): 77 s on 16 vCPUs (AMD EPYC).", "HSE06 DFPT permittivity and Born charges with their ground state (42 atoms, 4 k-points, spin-polarised): 22 min on 32 vCPUs (AMD EPYC).", "Together these used 12 vCPU-hours."]}}